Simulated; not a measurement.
{"formula": "MgGe(PO4)2", "space_group": "C2/m", "property": "orbital make-up of the electronic states", "method": {"name": "r²SCAN, with Löwdin's projections of the states", "program": "our DFT code", "known_error": "In our tests on 61 crystals, our DFT code and VASP agreed within 0.05 eV on a centre and 1 point on a share nine times in ten, but another choice of orbitals often changes a share by 10 to 60% of itself, and typically moves a centre by 0.1 eV, or by 0.3 for an early metal's d and 0.7 for a metal's p."}, "notes": ["Our DFT code projects the states on free atoms' orbitals, made orthogonal by Löwdin's method, and our own script averages over energy, so counts and shares are approximate.", "A shell's centre is the mean energy of the middle 80% of its filled states, over all its element's atoms, and its marks are the means around their 10% and 90% points. Its count includes its share of the bonds, so a formally empty shell has one too.", "What a shell has below the lowest energy that is counted, as in the 2s bands of N, O and F, is left out, so its count can be short.", "Energies are from the valence-band top, and states are counted down to −12 eV, or −17 for Ge 4s. A shell may have gaps between its marks, so its centre is a mean and needn't be a level. Weight in a distant band can pull a mark far out, and the centre too.", "The shares of the highest filled and the lowest empty state are means over any states that are degenerate with them. Those within 0.3 eV can differ, since a flatter band nearby can outweigh that state.", "The remaining notes are on the crystal's structure and ground state.", "The gap in r²SCAN is typically 20 to 30% too narrow, by our tests."], "caution": "Some of these results are doubtful; see the notes after them.", "structure": {"cell": {"a": 7.677, "b": 5.141, "c": 6.363, "beta": 91.11}, "sites": [["Mg", "2a", 0, 0, 0], ["Ge", "2c", 0, 0, 0.5], ["P", "4i", 0.3489, 0, 0.2656], ["O", "4i", 0.2349, 0, 0.4608], ["O", "4i", 0.2527, 0, 0.0609], ["O", "8j", 0.0312, 0.2522, 0.7204]], "relaxed_in": "r²SCAN", "starting_structure": "a calculated one, made by putting other elements into a structure from the Materials Project or the Crystallography Open Database and relaxing it with the learned potential PET-OMat"}, "values": {"filled_shells": {"Ge 4s": {"electrons_per_atom": 0.6, "centre_eV": -9.9, "lower_mark_eV": -11.2, "upper_mark_eV": -5.4}, "Ge 4p": {"electrons_per_atom": 1.0, "centre_eV": -6.92, "lower_mark_eV": -9.2, "upper_mark_eV": -3.5}, "P 3p": {"electrons_per_atom": 1.1, "centre_eV": -5.67, "lower_mark_eV": -8.3, "upper_mark_eV": -2.8}, "O 2p": {"electrons_per_atom": 5.1, "centre_eV": -3.38, "lower_mark_eV": -7.5, "upper_mark_eV": -1.0}}, "shares_within_0.3_eV_of_the_valence_band_top_percent": {"O 2p": 96, "P 3p": 1, "the rest": 2}, "shares_within_0.3_eV_of_the_conduction_band_bottom_percent": {"Ge 4s": 36, "O 2p": 17, "P 3p": 6, "the rest": 41}, "shares_of_the_highest_filled_state_percent": {"O 2p": 98, "P 3p": 1, "the rest": 2}, "shares_of_the_lowest_empty_state_percent": {"Ge 4s": 34, "O 2p": 14, "P 3p": 6, "the rest": 47}}, "ground_state": {"method": "r²SCAN", "program": "our DFT code", "energy_above_hull_meV_per_atom": 29, "magnetic_order": "none"}, "notes_on_the_results": {"notes": ["The rest of the states lies in shells that aren't named, such as most elements' outer s, or in no orbital, as between the atoms. At the conduction-band bottom it is so large that the named shells are a poor description. Most metals' empty p shells aren't projected on, so their neighbours' counts and shares take in part of that weight."]}, "run_times": {"this_property": ["Our DFT code, r²SCAN single point with density of states (12 atoms, 144 k-points, 1,521-point k-mesh for the density of states): 15 s on 16 vCPUs (AMD EPYC)."]}}